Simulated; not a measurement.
{"formula": "La2Cu2O2SeS", "space_group": "P4mm", "property": "electric field gradients and quadrupole couplings", "method": {"name": "r²SCAN", "program": "dft", "known_error": "In our tests on 74 crystals, 83 quadrupole couplings of various elements lay typically 10% from the measured ones, and within 25% four times in five, though small ones can be far off."}, "notes": ["The gradients are for atoms at rest. Vzz is the tensor's principal value of largest size. A coupling is the size of eQVzz/h, for the isotope's tabulated quadrupole moment Q (Stone, IAEA, INDC(NDS)-0833, 2021). A site's number counts its element's sites in the structure's order.", "The remaining notes are on the crystal's structure and ground state.", "r²SCAN binds monovalent Cu in oxides too weakly against divalent Cu and the metal, by about 0.1 eV for each Cu atom in our test against measurement. So it makes Cu₂O unstable against CuO and Cu, though the real one is stable.", "r²SCAN puts Cu's and Ag's filled d levels too high, so such a compound's gap is typically 0.6 to 1.1 eV too narrow, and can close."], "structure": {"cell": {"a": 4.017, "c": 8.691}, "sites": [["La", "1a", 0, 0, 0], ["La", "1b", 0.5, 0.5, 0.2883], ["Cu", "2c", 0.5, 0, 0.6621], ["O", "2c", 0.5, 0, 0.1439], ["Se", "1a", 0, 0, 0.485], ["S", "1b", 0.5, 0.5, 0.8097]], "relaxed_in": "r²SCAN", "starting_structure": "a calculated one from the Materials Project"}, "values": {"sites": {"La1": {"Vzz_1e21_V_per_m2": 6.36, "asymmetry": 0.0, "isotope": "139La", "quadrupole_coupling_size_MHz": 31.7, "highest_NQR_line_MHz": 6.79}, "La2": {"Vzz_1e21_V_per_m2": 6.93, "asymmetry": 0.0, "isotope": "139La", "quadrupole_coupling_size_MHz": 34.5, "highest_NQR_line_MHz": 7.4}, "Cu": {"Vzz_1e21_V_per_m2": -1.15, "asymmetry": 0.12, "Vzz_axis": "at right angles to c", "isotope": "63Cu", "quadrupole_coupling_size_MHz": 6.14, "highest_NQR_line_MHz": 3.08}, "O": {"Vzz_1e21_V_per_m2": 0.81, "asymmetry": 0.18, "isotope": "17O", "quadrupole_coupling_size_MHz": 0.499, "highest_NQR_line_MHz": 0.149}, "Se": {"Vzz_1e21_V_per_m2": 1.93, "asymmetry": 0.0}, "S": {"Vzz_1e21_V_per_m2": -2.5, "asymmetry": 0.0, "isotope": "33S", "quadrupole_coupling_size_MHz": 4.19, "highest_NQR_line_MHz": 2.1}}}, "ground_state": {"method": "r²SCAN", "program": "dft", "energy_above_hull_meV_per_atom": 1, "magnetic_order": "none"}, "notes_on_the_results": {"notes": ["Among the atoms of Cu, Vzz lies along 2 different directions.", "By Löwdin's projections, Cu's d orbitals hold 9.83 electrons, and dxy + dx²−y² − (dxz + dyz)/2 − dz² is +0.01, with z along the axis of Vzz. These counts move charge from anions to cations, so they compare only between sites with like neighbours, and to about 0.03 electron. A positive imbalance makes Vzz more positive, but uneven p orbitals, which aren't counted, often outweigh it."]}, "run_times": {"this_property": ["r²SCAN single point with electric field gradients (8 atoms, 294 k-points): 14 s on 4 vCPUs (AMD EPYC).", "r²SCAN single point (8 atoms, 294 k-points): 16 s on 4 vCPUs (AMD EPYC).", "Together these used 2.0 vCPU-minutes."]}}